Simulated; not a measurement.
{"formula": "CuGeO3", "space_group": "R-3", "property": "effective masses", "method": {"name": "r²SCAN without spin–orbit coupling or phonons, as the bare bands' conductivity masses, averaged over each edge's carriers at 300 K", "program": "The DFT code and BoltzTraP2 26.3.1"}, "notes": ["A carrier's mass is the harmonic mean over directions.", "The distance to the next band is the least at one k-point, among the states within 0.1 eV of the edge.", "The moments are held in their order, which a real crystal may have lost at 300 K. Another order, even of nearly the same energy, can halve or double a heavy mass.", "The remaining notes are on the crystal's structure and ground state.", "r²SCAN can choose the wrong magnetic order, or give one to a crystal that really has none."], "caution": "Some of these results are doubtful; see the notes after them.", "values": {"electron_mass_mₑ": 8.2, "electron_masses_by_direction_mₑ": {"in the ab plane": 9.0, "along c": 7.0}, "electron_density_of_states_mass_mₑ": 5.4, "effective_density_of_conduction_states_at_300_K_per_cm3": 3.1e+20, "distance_to_the_next_conduction_band_of_its_spin_eV": 0.0, "hole_mass_mₑ": 27, "hole_masses_by_direction_mₑ": {"in the ab plane": 36, "along c": 18}, "hole_density_of_states_mass_mₑ": 12, "effective_density_of_valence_states_at_300_K_per_cm3": 1.1e+21, "distance_to_the_next_valence_band_of_its_spin_eV": 0.0}, "structure": {"cell": {"a": 14.899, "c": 7.979}, "sites": [["Cu", "18f", 0.0097, 0.4101, 0.4478], ["Ge", "18f", 0.0411, 0.8207, 0.5358], ["O", "18f", 0.0104, 0.7073, 0.4228], ["O", "18f", 0.0472, 0.5475, 0.3737], ["O", "18f", 0.0733, 0.1826, 0.4002]], "relaxed_in": "r²SCAN", "starting_structure": "a calculated one from the Materials Cloud three-dimensional crystals database, as copied in the data set Massive Atomic Diversity"}, "ground_state": {"method": "r²SCAN", "program": "dft", "energy_above_hull_meV_per_atom": 53, "magnetic_order": "antiferromagnetic"}, "notes_on_the_results": {"notes": ["The gap of these bands, 1.76 eV, is well under HSE06's, 4.31, but HSE06 can overstate the gaps of such compounds, so either may be the nearer.", "The magnetic cell is twice as large as the crystal's primitive cell. That folds the bands, so the next band can be the same one, brought from another wavevector.", "The remaining notes are on the crystal's structure and ground state.", "Another structure of this formula, a measured one (COD 1539510) in space group Pmma, lies 17 meV per atom below the crystal.", "Without a U, the gap in r²SCAN of a compound with moments on an open d shell can be several times too narrow."], "on_the_method": {"known_error": "We have no test on magnets or on bands as narrow as its electrons' and holes', whose masses depend strongly on the functional, and whose real carriers often hop as small polarons."}}, "run_times": {"this_property": ["r²SCAN single point with band energies, 7 runs (60 atoms, 54 k-points, spin-polarised): from 3.2 min (bands at 12 k-points) to 14 min (bands at 160 k-points) on 16 vCPUs (AMD EPYC), summing to 53 min.", "BoltzTraP2, band interpolation and Boltzmann transport (60 atoms, 24 bands, 87 irreducible k-points): 6 s on 4 vCPUs (AMD EPYC).", "Together these used 14 vCPU-hours."]}}